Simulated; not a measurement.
{"formula": "Zr3GaN", "space_group": "Cmcm", "property": "electric field gradients and quadrupole couplings", "method": {"name": "r²SCAN", "program": "dft", "known_error": "In our tests on 74 crystals, 83 quadrupole couplings of various elements lay typically 10% from the measured ones, and within 25% four times in five, though small ones can be far off."}, "notes": ["The gradients are for atoms at rest. Vzz is the tensor's principal value of largest size. A coupling is the size of eQVzz/h, for the isotope's tabulated quadrupole moment Q (Stone, IAEA, INDC(NDS)-0833, 2021). A site's number counts its element's sites in the structure's order."], "caution": "Some of these results are doubtful; see the notes after them.", "structure": {"cell": {"a": 3.399, "b": 11.408, "c": 8.849}, "sites": [["Zr", "4c", 0, 0.0509, 0.25], ["Zr", "8f", 0, 0.3729, 0.0471], ["Ga", "4c", 0, 0.7472, 0.25], ["N", "4a", 0, 0, 0]], "relaxed_in": "r²SCAN", "starting_structure": "a calculated one, made by putting other elements into a structure from the Materials Project or the Crystallography Open Database and relaxing it with the learned potential PET-OMat"}, "values": {"sites": {"Zr1": {"Vzz_1e21_V_per_m2": 12.2, "asymmetry": 0.09, "isotope": "91Zr", "quadrupole_coupling_size_MHz": 52.1, "highest_NQR_line_MHz": 15.6}, "Zr2": {"Vzz_1e21_V_per_m2": 4.16, "asymmetry": 0.32, "isotope": "91Zr", "quadrupole_coupling_size_MHz": 17.7, "highest_NQR_line_MHz": 5.21}, "Ga": {"Vzz_1e21_V_per_m2": 7.4, "asymmetry": 0.59, "Vzz_axis": "along a", "isotope": "69Ga", "quadrupole_coupling_size_MHz": 30.6, "highest_NQR_line_MHz": 16.2}, "N": {"Vzz_1e21_V_per_m2": 0.5, "asymmetry": 0.76, "isotope": "14N", "quadrupole_coupling_size_MHz": 0.247, "highest_NQR_line_MHz": 0.232}}}, "ground_state": {"method": "r²SCAN", "program": "dft", "energy_above_hull_meV_per_atom": 0, "magnetic_order": "none"}, "notes_on_the_results": {"notes": ["By Löwdin's projections, Ga's p orbital along the axis of Vzz holds 0.76 electrons, and the two across it 0.97 each on average. These counts move charge from anions to cations, so they compare only between sites with like neighbours, and to about 0.03 electron. In our tests such counts followed large changes of a gradient, but not always those of about 10%.", "At Zr1, Zr2 and N, a coarser mesh of k-points may change the gradient by up to a quarter, or by 0.04 × 10²¹ V/m² where it is small."]}, "run_times": {"this_property": ["r²SCAN single point with electric field gradients, 2 runs (10 atoms): 9 s (1,176 k-points) and 16 s (2,304 k-points) on 16 vCPUs (AMD EPYC).", "r²SCAN single point (10 atoms, 576 k-points): 26 s on 4 vCPUs (AMD EPYC).", "Together these used 8.4 vCPU-minutes."]}}